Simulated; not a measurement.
{"formula": "GeS", "space_group": "P2_1/m", "property": "point defect", "of": {"defect": "Ga on Ge's site"}, "method": {"name": "r²SCAN+rVV10 supercell at one k-point, searched from several starting structures in PBEsol, corrected for its size, and set against HSE06's band edges", "program": "VASP 6.6.1, with our DFT code for the band edges and the permittivity, and pydefect 0.10.1 for the correction"}, "notes": ["Charges from +1 to −1 were calculated, in a supercell of 48 atoms whose images lie 10.6 Å apart. There, at one mean-value k-point, away from Γ, VASP relaxed nine defect structures with PBEsol, and then, with r²SCAN+rVV10, the best at each charge that the defect held. A relaxation stops, often at its first step in the second functional, once it is predicted to gain under 4 meV more in the first or 8 meV in the second, and that gain is counted. One that runs out of steps may have up to 50 meV left. The size correction (after Kumagai and Oba) uses a static permittivity of 10 to 40 by axis.", "Only the nearest neighbours are listed, so longer bonds may be left out."], "caution": "Some of these results are doubtful; see the notes after them.", "values": {"host_band_gap_eV": 0.47, "stable_charges": [0, -1], "transition_levels": [{"charges": "0/-1", "above_valence_band_eV": 0.05, "below_conduction_band_eV": 0.42}], "formation_energy_with_fermi_level_at_valence_band_top_eV": {"+1": 0.92, "0": 0.88, "-1": 0.93}, "formation_energy_with_fermi_level_in_mid_gap_eV": 0.7, "growth_for_these_energies": {"favours_the_defect": "most", "chemical_potentials_from_elements_at_0_K_eV": {"Ga": -1.14, "Ge": 0.0}, "in_equilibrium_with": ["the phases into which the crystal would decompose, in its place", "elemental Ge", "solid GeS₂ from the Materials Project", "solid Ga₂S₃ from the Materials Project"]}, "unpaired_electrons": {"0": 1, "-1": 0}}, "structure": {"cell": {"a": 4.495, "b": 3.636, "c": 5.639, "beta": 110.66}, "sites": [["Ge", "2e", 0.2421, 0.25, 0.389], ["S", "2e", 0.1326, 0.25, 0.7771]], "relaxed_in": "r²SCAN+rVV10", "starting_structure": "a calculated one from the Alexandria database"}, "ground_state": {"method": "r²SCAN+rVV10", "program": "our DFT code", "energy_above_hull_meV_per_atom": 50, "magnetic_order": "none"}, "notes_on_the_results": {"notes": ["The perfect crystal gains by a distortion that a defect or a carrier set off in another calculation, so it is probably unstable at 0 K, and these numbers are for the undistorted form.", "Aligned by the mean electrostatic potential, HSE06's valence-band top lies 0.11 eV below r²SCAN+rVV10's, and its conduction-band bottom 0.18 eV above r²SCAN+rVV10's, whose gap is 0.18 eV with the supercell's settings. Unless it is said below, a deep level stays put while those edges move, so its depth changes by that edge's shift.", "No positive state was found to be stable in the gap (though the crossing (+1/0) lies only 0.04 eV inside the valence band).", "At a charge of −1, it has 3 S at 2.46 to 2.54 Å and 2 Ge at 2.68 to 2.74 Å, where Ge had 3 S at 2.42 Å and 2 Ge at 2.86 Å. At a charge of 0, with one unpaired electron and 57% of the atoms' spin on one Ga, two S and two Ge, it has 3 S at 2.39 to 2.43 Å and 2 Ge at 2.73 to 2.78 Å, where Ge had 3 S at 2.42 Å and 2 Ge at 2.86 Å.", "These energies put the crystal 50 meV per atom above its competing phases of other formulas, so it is taken as level with them, which narrows the chemical potentials' range or fixes them.", "The remaining notes are on the crystal's structure and ground state.", "Another structure of this formula, a measured one (COD 2107064) in space group Pnma, whose strongest bonds, judged by their lengths, form layers, lies 30 meV per atom below the crystal.", "In r²SCAN+rVV10, a gap as narrow as this crystal's is often half the real one, or less."], "on_the_method": {"known_error": "Twenty donors' levels were 0.15 eV from measured ones on average, but the seven deeper than 0.1 eV were 0.4 off and the worst 1.4; formation energies were 0.5 eV off for Schottky and Frenkel pairs, nearly all in halides, and a like calculation of neutral oxygen vacancies was 0.8 eV off."}}, "run_times": {"this_property": ["Our DFT code, r²SCAN single point, 2 runs (4 atoms): 4 s (96 k-points) and 8 s (420 k-points) on 4 vCPUs (AMD EPYC).", "Our DFT code, r²SCAN single point with band energies, 4 runs (4 atoms, 270 k-points): from 5 s (bands at 20 k-points) to 10 s (bands at 390 k-points) on 4 vCPUs (AMD EPYC), summing to 29 s.", "Our DFT code, HSE06 single point with band energies, 3 runs (4 atoms, 180 k-points): from 54 s (bands at 5 k-points) to 69 s (bands at 10 k-points) on 16 vCPUs (AMD EPYC), summing to 3.0 min.", "Our DFT code, r²SCAN single point with band energies (4 atoms, 200 k-points, bands at 4 k-points): 6 s on 4 vCPUs (AMD EPYC).", "Our DFT code, r²SCAN DFPT Γ-point phonons, permittivity and Born charges with their ground state (4 atoms, 420 k-points, further k-points of its own for the field's response): 32 s on 16 vCPUs (AMD EPYC).", "pydefect, finite-size charge corrections, 8 runs: 2 s each on 4 vCPUs (Intel Xeon), summing to 16 s.", "Its runs, timed or not, include those on the perfect crystal, and any on an element, but not those behind its hull of competing phases."]}}